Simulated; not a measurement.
{"formula": "Sr2InSbO6", "space_group": "Fm-3m", "property": "phonon spectrum", "method": {"name": "harmonic phonons by finite displacements in r²SCAN", "program": "Our DFT code for the forces and phonopy 4.13 for the interpolation, with our own scripts for the force constants and sums", "known_error": "In our tests of r²SCAN, 11 of 136 crystals with a measured structure had an imaginary mode, and in 7 crystals whose lowest mode was at 20i to 73i cm⁻¹, VASP's lay within 9 cm⁻¹ of it."}, "notes": ["The force constants are from frozen waves at 6 distinct wavevectors, on a superlattice that is at least 16 Å across.", "The LO–TO splitting is from Born charges and ε∞ found by perturbation theory in our DFT code with r²SCAN.", "The zone's boundary is listed only where a wave doubles the cell.", "The dispersion's lines are in the reciprocal axes of the conventional cell, and run from Γ up to the wave that doubles the primitive cell. A point with * is interpolated, which is least sure for the lowest branches, and can make a real mode imaginary. At ζ = 0 the longitudinal modes have their shift for that direction.", "A negative frequency is an imaginary one.", "The values leave out spin–orbit coupling.", "The remaining notes are on the crystal's structure and ground state.", "The gap of an oxide of Zn, Cd, In or tetravalent Sn in r²SCAN is often half the real one."], "caution": "Some of these results are doubtful; see the notes after them.", "values": {"has_imaginary_modes": true, "most_imaginary_frequency_cm-1": -172, "most_imaginary_at": "Γ", "highest_frequency_cm-1": 822, "optical_frequencies_at_gamma_cm-1": [-172, -172, -172, 79, 79, 79, 93, 93, 93, 185, 185, 185, 218, 218, 218, 315, 315, 315, 362, 362, 362, 583, 583, 706, 706, 706, 822], "frequencies_at_zone_boundary_cm-1": {"X": [-159, 70, 70, 70, 70, 77, 107, 107, 152, 154, 158, 158, 208, 208, 218, 221, 223, 223, 290, 290, 350, 350, 389, 415, 584, 708, 708, 711, 767, 802], "L": [-91, -52, -52, 77, 77, 80, 80, 96, 96, 99, 103, 131, 203, 210, 210, 210, 244, 244, 321, 321, 326, 326, 385, 404, 655, 655, 661, 661, 809, 819]}, "dispersion_cm-1": {"(ζ, 0, 0)": {"ζ = 0": [-172, -172, -172, 0, 0, 0, 79, 79, 93, 93, 93, 146, 185, 185, 185, 218, 218, 275, 315, 315, 362, 362, 362, 394, 583, 583, 706, 706, 795, 822], "ζ = 1/2": [-166, -84, -84, 62, 62, 81, 81, 86, 98, 98, 118, 183, 202, 202, 203, 217, 217, 222, 309, 309, 355, 355, 376, 402, 584, 645, 707, 707, 782, 818], "ζ = 1": [-159, 70, 70, 70, 70, 77, 107, 107, 152, 154, 158, 158, 208, 208, 218, 221, 223, 223, 290, 290, 350, 350, 389, 415, 584, 708, 708, 711, 767, 802]}, "(ζ, ζ, 0)": {"ζ = 0": [-172, -172, -172, 0, 0, 0, 79, 79, 93, 93, 93, 146, 185, 185, 185, 218, 218, 275, 315, 315, 362, 362, 362, 394, 583, 583, 706, 706, 795, 822], "ζ = 1/2": [-100, -66, -55, 71, 73, 83, 88, 94, 101, 111, 116, 174, 177, 212, 215, 217, 218, 254, 307, 315, 334, 336, 392, 402, 624, 655, 661, 708, 799, 815], "ζ = 1": [-159, 70, 70, 70, 70, 77, 107, 107, 152, 154, 158, 158, 208, 208, 218, 221, 223, 223, 290, 290, 350, 350, 389, 415, 584, 708, 708, 711, 767, 802]}, "(ζ, ζ, ζ)": {"ζ = 0": [-172, -172, -172, 0, 0, 0, 79, 79, 93, 93, 93, 146, 185, 185, 185, 218, 218, 275, 315, 315, 362, 362, 362, 394, 583, 583, 706, 706, 795, 822], "ζ = 1/4*": [-144, -129, -129, 57, 57, 87, 87, 88, 93, 93, 105, 143, 167, 204, 204, 226, 226, 257, 309, 309, 352, 352, 374, 400, 609, 609, 694, 694, 803, 821], "ζ = 1/2": [-91, -52, -52, 77, 77, 80, 80, 96, 96, 99, 103, 131, 203, 210, 210, 210, 244, 244, 321, 321, 326, 326, 385, 404, 655, 655, 661, 661, 809, 819]}}, "density_of_states": {"bin_width_cm-1": 50, "percent_of_modes": [1, 18, 10, 8, 14, 3, 11, 5, 3, 0, 0, 1, 4, 6, 3, 2, 4], "percent_imaginary": 6.9}, "mean_frequency_cm-1": null, "zero_point_energy_meV_per_atom": null, "vibrational_entropy_J_per_K_mol_atoms": null, "isochoric_heat_capacity_J_per_K_mol_atoms": null}, "structure": {"cell": {"a": 8.146}, "sites": [["Sr", "8c", 0.25, 0.25, 0.25], ["In", "4a", 0, 0, 0], ["Sb", "4b", 0.5, 0.5, 0.5], ["O", "24e", 0.259, 0, 0]], "relaxed_in": "r²SCAN", "starting_structure": "a calculated one from the Materials Project"}, "ground_state": {"method": "r²SCAN", "program": "our DFT code", "energy_above_hull_meV_per_atom": 40, "magnetic_order": "none"}, "notes_on_the_results": {"notes": ["There are imaginary modes at 6 of the 6 wavevectors that were calculated. The lowest calculated mode is 172i cm⁻¹ at Γ. It has 100% of its kinetic energy on O. O moves furthest. So the crystal would distort at 0 K, unless zero-point motion prevents it. Heat can make such a structure stable, which harmonic phonons can't show.", "The optical frequencies at Γ are without the shift of the longitudinal modes, which takes none above the highest.", "The sums over the modes don't count as values, since they need every mode to be real. With every imaginary mode, which is 6.9% of all, taken as a real one of the same size, the sums over the zone give a mean frequency of 294 cm⁻¹, a zero-point energy of 54.7 meV per atom, and at 298 K an entropy of 26.9 and a heat capacity of 20.3 J/(K·mol of atoms). The lowest gap in the spectrum runs from 275 to 290 cm⁻¹.", "The remaining notes are on the crystal's structure and ground state.", "The crystal lies 40 meV per atom above another structure of this formula, one from the Materials Project in space group P2_1/c."]}, "run_times": {"this_property": ["Our DFT code, r²SCAN single point (10 atoms, 256 k-points): 13 s on 4 vCPUs (Intel Xeon).", "Our DFT code, r²SCAN single point, 24 runs: from 6 s (10 atoms, 256 k-points) to 74 s (40 atoms, 64 k-points) on 16 vCPUs, summing to 12 min.", "Our DFT code, r²SCAN DFPT permittivity and Born charges with their ground state (10 atoms, 5×5×5 k-mesh, further k-points of its own for the field's response): 58 s on 4 vCPUs (Intel Xeon).", "phonopy, phonon spectrum and thermal properties from given force constants (10 atoms): 4 s on 4 vCPUs (AMD EPYC).", "phonopy, phonon density of states from given force constants (10 atoms): 4 s on 4 vCPUs (AMD EPYC).", "phonopy, phonon dispersion from given force constants (10 atoms): 2 s on 4 vCPUs (AMD EPYC).", "Together these used 3.2 vCPU-hours."]}}